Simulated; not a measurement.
{"formula": "K2UWO6", "space_group": "I4/mmm", "property": "electric field gradients and quadrupole couplings", "method": {"name": "r²SCAN+U (U = 1 eV on uranium and 3 eV on W)", "program": "dft", "known_error": "In our tests on 74 crystals, none a known magnet or with a U, 83 quadrupole couplings lay typically 10% from the measured ones, but small ones can be far off, and in four salts with nearly degenerate d orbitals Fe's Mössbauer splittings were mostly 1.6 to 3 times too large."}, "notes": ["The gradients are for atoms at rest. Vzz is the tensor's principal value of largest size. A coupling is the size of eQVzz/h, for the isotope's tabulated quadrupole moment Q (Stone, IAEA, INDC(NDS)-0833, 2021). A site's number counts its element's sites in the structure's order.", "Spin–orbit coupling is left out, which can move the gradients at and beside U and W. In our tests it moved some heavy elements' by next to nothing, and Bi's in Bi₂Se₃ by over half.", "We haven't compared a gradient at W with measurement, so the known error doesn't cover it.", "The gradients are those of the magnetic state, whose order, uneven filling of the orbitals or slight distortion can give a site a gradient or an asymmetry that the structure's symmetry forbids. Where it makes a site's atoms differ, the largest is given. An NQR line leaves out the hyperfine field of that order, which would split it.", "The remaining notes are on the crystal's structure and ground state.", "The ground state's moments on uranium are the spins alone, without the orbital moments that spin–orbit coupling brings. The real moments on uranium, and their order, may be quite different, or they may vanish.", "The gap in r²SCAN+U may be too narrow, but a U on Mo or W can also open a gap in a crystal that is really a metal.", "The magnetic orders were compared without spin–orbit coupling, which is strong on W, and can change which is lowest.", "r²SCAN+U can choose the wrong magnetic order, or give one to a crystal that really has none."], "caution": "The crystal's structure or ground state is in some doubt; see the notes after the results.", "values": {"sites": {"K": {"Vzz_1e21_V_per_m2": -0.49, "asymmetry": 0.03, "Vzz_axis": "along c", "isotope": "39K", "quadrupole_coupling_size_MHz": 0.713, "highest_NQR_line_MHz": 0.356}, "U": {"Vzz_1e21_V_per_m2": null}, "W": {"Vzz_1e21_V_per_m2": -6.51, "asymmetry": 0.03}, "O1": {"Vzz_1e21_V_per_m2": 1.01, "asymmetry": 0.0, "isotope": "17O", "quadrupole_coupling_size_MHz": 0.624, "highest_NQR_line_MHz": 0.187}, "O2": {"Vzz_1e21_V_per_m2": 3.89, "asymmetry": 0.62, "isotope": "17O", "quadrupole_coupling_size_MHz": 2.41, "highest_NQR_line_MHz": 0.679}}}, "structure": {"cell": {"a": 5.852, "c": 8.306}, "sites": [["K", "4d", 0, 0.5, 0.25], ["U", "2a", 0, 0, 0], ["W", "2b", 0, 0, 0.5], ["O", "4e", 0, 0, 0.2717], ["O", "8h", 0.2554, 0.2554, 0]], "relaxed_in": "r²SCAN+U (U = 1 eV on uranium and 3 eV on W)", "starting_structure": "a calculated one from the Alexandria database"}, "ground_state": {"method": "r²SCAN+U", "program": "dft", "energy_above_hull_meV_per_atom": 42, "magnetic_order": "antiferromagnetic"}, "notes_on_the_results": {"notes": ["In 10²¹ V/m², Vzz comes out as +22.8 (asymmetry 0.02) at U. That isn't given as a value, since the f shell may be partly filled, and this calculation can't be relied on for which of its orbitals are filled.", "The remaining notes are on the crystal's structure and ground state.", "The electrons with a U may settle in several states, and this is the lowest that a search found in this cell. An order of f orbitals can distort a crystal far more here than it really does."]}, "run_times": {"this_property": ["r²SCAN+U single point with electric field gradients (20 atoms, 216 k-points, spin-polarised): 48 s on 16 vCPUs (Intel Xeon)."]}}